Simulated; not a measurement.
{"reaction": "InH2Ph → InH2 + Ph", "what": "Loss of Ph from dihydrido(phenyl)indium as a radical, in the gas", "ligands": {"Ph": "phenyl"}, "about": "Each species is calculated as one uncharged molecule in vacuum, in its lowest form found, whatever its form in a real solid, liquid or vapour. Molecules are chosen to fill series, and some have never been made.", "series": ["Loss of Ph from MH2Ph as a radical, in the gas", "Loss of X from InH2X as a radical, in the gas", "Loss of Ph from InPhZ2 as a radical, in the gas"], "method": {"program": "The DFT code, in Gaussian basis sets, with all electrons and scalar relativity (X2C).", "structures": "Shapes, conformers and spins were searched with the learned potential OrbMol-v2. The lowest few of each spin were then relaxed in PBE0-D3(BJ), which also gave the harmonic vibrations. That used x2c-TZVPPall on C and H, and the energies' basis on other atoms.", "energies": "Single points on those structures, each with a search for lower electronic states, in x2c-TZVPPall (quadruple zeta from K on) with added diffuse functions, and with no counterpoise correction. Open shells are unrestricted, and so is a singlet where that lowers it. Each species has the spin that is lowest in ωB97M-V, which is the main method. ωB97M(2) is a double hybrid.", "CCSD(T)": "On restricted Hartree–Fock orbitals, in x2c-TZVPPall, plus MP2's change on going to x2c-QZVPPall with added diffuse functions. Hf to Hg instead have cc-pwCVTZ-PP and cc-pwCVQZ-PP, with core potentials. The valence is correlated, with any shells just under it, and the rest is frozen. It isn't extrapolated to a complete basis.", "thermal_terms": "An ideal gas at 1 bar, of rigid rotors with PBE0-D3(BJ)'s unscaled harmonic vibrations. The entropy of modes under about 100 cm⁻¹ is damped by Grimme's formula. Only one conformer counts, so entropies and free energies of floppy molecules are rough. All the methods share these terms, and the spin–orbit shift.", "charges_and_bond_orders": "Intrinsic charges and spin populations come from the DFT code's own form of intrinsic atomic orbitals, and bond orders are Wiberg–Mayer indices in similar orbitals.", "spin_orbit_coupling": "Its shift is that of self-consistent two-component PBE0, in a triple-zeta basis with spin–orbit core potentials on heavy atoms. A light degenerate radical has its first-order lowering instead, and a free F, Cl or Br atom has its hydride's shift plus that lowering (an atom's from the DFT code's built-in PBE atom)."}, "check_against_measurements": "This reaction counts as unchecked, as the check had too few cases like it. On 36 measured main-group bond enthalpies (nearly all to H, halogens or alkyls, and none of them to Ga or In), ωB97M-V is off by a mean of 10 kJ/mol (3.1%), and passes the marks that were set beforehand.", "check_of_the_search": "Of 139 random reactions that were searched again, with 2.5 times the effort and other random starts, 0 of 263 species and 2 of 32 saddles came out over 4 kJ/mol lower. The largest fall in a barrier was 41 kJ/mol (13%). The reaction enthalpies moved by a mean of 0.1 kJ/mol (0.04%). That leaves out 1 whose repeat hadn't ended.", "products_less_reactants": {"enthalpy_at_298_K_kJ_per_mol": {"ωB97M-V": 316.4, "PBE0-D3(BJ)": 300.8, "r²SCAN-D4": 283.0, "ωB97M(2)": 320.9, "CCSD(T)": 316.2}, "agreement": "The 5 values agree on its sign. They span 38 kJ/mol, or 12% of ωB97M-V's.", "its_parts_kJ_per_mol": {"ωB97M-V electronic energy": 327.8, "spin–orbit shift": -0.1, "PBE0-D3(BJ) zero-point energy": -13.5, "heating to 298 K": 2.1}, "PBE0-D3(BJ)_entropy_at_298_K_J_per_mol_K": 162, "ωB97M-V_Gibbs_energy_at_1_bar_kJ_per_mol": {"298 K": 268, "500 K": 235, "700 K": 203}, "D3(BJ)_dispersion's_part_of_PBE0's_value_kJ_per_mol": 8.7}, "the_broken_bond_in_PBE0-D3(BJ)": {"ligand": "Ph", "distances_Å": {"In–C": 2.14}, "bond_order": 0.86, "relaxed_force_constant_N_per_m": 208, "ligand's_intrinsic_charge_e": -0.29, "ligand's_Bader_charge_e": -0.41, "electronic_energy_to_part_the_unrelaxed_fragments_kJ_per_mol": 326, "their_relaxation_afterwards_kJ_per_mol": {"the rest": -1, "the ligand": -14}}, "ceilings_on_the_rate": {"method": "A rough ceiling, as no path was searched: the equilibrium constant, times the rate at which the two products would rejoin if every collision of hard spheres 5 Å across did so, and at most kT/h. A barrier to rejoining, a change of spin or the need to line up makes the real rate lower, perhaps by powers of ten. It's the forward rate alone, in the high-pressure limit, so a small molecule at a reactor's pressure can be far slower, and a surface far faster. The rates aren't checked against measurements, and an error of 10 kJ/mol changes one 8-fold at 300 °C. The methods share their entropies, whose error can be tenfold too, and isn't in the spread.", "200 °C": {"log10_of_the_rate_per_s": {"ωB97M-V": -16.7, "PBE0-D3(BJ)": -14.9, "r²SCAN-D4": -13.0, "ωB97M(2)": -17.2, "CCSD(T)": -16.6}, "spread_across_methods_in_powers_of_ten": 4.2, "in_ωB97M-V": {"set_by": "the products' parting", "ΔH_kJ_per_mol": 315, "log10_of_the_prefactor_of_exp(−ΔH/RT)_per_s": 18.1}}, "300 °C": {"log10_of_the_rate_per_s": {"ωB97M-V": -10.6, "PBE0-D3(BJ)": -9.2, "r²SCAN-D4": -7.6, "ωB97M(2)": -11.0, "CCSD(T)": -10.6}, "spread_across_methods_in_powers_of_ten": 3.5, "in_ωB97M-V": {"set_by": "the products' parting", "ΔH_kJ_per_mol": 314, "log10_of_the_prefactor_of_exp(−ΔH/RT)_per_s": 18.0}}, "400 °C": {"log10_of_the_rate_per_s": {"ωB97M-V": -6.4, "PBE0-D3(BJ)": -5.2, "r²SCAN-D4": -3.8, "ωB97M(2)": -6.7, "CCSD(T)": -6.4}, "spread_across_methods_in_powers_of_ten": 2.9, "in_ωB97M-V": {"set_by": "the products' parting", "ΔH_kJ_per_mol": 313, "log10_of_the_prefactor_of_exp(−ΔH/RT)_per_s": 17.9}}}, "species": [{"species": "InH2Ph", "name": "dihydrido(phenyl)indium", "formula": "C6H7In", "spin": "singlet", "starts_relaxed": {"by the learned potential": 24, "by DFT, until clearly higher": 1}, "in_PBE0-D3(BJ)": {"bonds_to_the_centre": [{"ligand": "H", "count": 2, "distances_Å": {"In–H": 1.727}, "bond_order": 0.93, "relaxed_force_constant_N_per_m": 186, "ligand's_intrinsic_charge_e": -0.18}, {"ligand": "Ph", "count": 1, "distances_Å": {"In–C": 2.14}, "bond_order": 0.86, "relaxed_force_constant_N_per_m": 208, "ligand's_intrinsic_charge_e": -0.29}], "angles_degrees": {"C–In–H": [119], "H–In–H": [123]}, "centre's_charge_e": {"intrinsic": 0.66, "Bader": 1.16}, "dipole_moment_D": 0.77, "highest_filled_level_eV": -7.35, "orbital_gap_eV": 5.57, "zero_point_energy_kJ_per_mol": 267.5, "entropy_at_298_K_J_per_mol_K": 360, "strongest_harmonic_infrared_bands_[cm⁻¹,km/mol]": [[369, 64], [529, 135], [584, 233], [722, 43], [1804, 457]], "atoms_Å": "In 0.000 0.000 0.000; H 0.673 -0.272 -1.567; H -1.701 0.109 0.278; C 2.714 0.137 1.495; C 3.577 0.274 2.573; C 3.068 0.487 3.845; C 1.696 0.562 4.037; C 0.837 0.426 2.955; C 1.328 0.210 1.664; H 3.132 -0.029 0.507; H 4.649 0.215 2.420; H 3.740 0.593 4.688; H 1.295 0.728 5.030; H -0.233 0.488 3.126"}}, {"species": "InH2", "name": "indium dihydride", "formula": "H2In", "spin": "doublet", "⟨S²⟩_in_ωB97M-V": 0.753, "starts_relaxed": {"by the learned potential": 8, "by DFT, until clearly higher": 3}, "in_PBE0-D3(BJ)": {"bonds_to_the_centre": [{"ligand": "H", "count": 2, "distances_Å": {"In–H": 1.758}, "bond_order": 0.94, "relaxed_force_constant_N_per_m": 160, "ligand's_intrinsic_charge_e": -0.17}], "angles_degrees": {"H–In–H": [121]}, "centre's_charge_e": {"intrinsic": 0.35, "Bader": 0.72}, "centre's_intrinsic_spin_population": 0.8, "dipole_moment_D": 0.42, "highest_filled_level_eV": -5.42, "orbital_gap_eV": 2.86, "zero_point_energy_kJ_per_mol": 23.4, "entropy_at_298_K_J_per_mol_K": 234, "strongest_harmonic_infrared_bands_[cm⁻¹,km/mol]": [[605, 144], [1625, 130], [1686, 473]], "atoms_Å": "In 0.000 0.000 0.000; H 0.752 0.451 -1.524; H 0.871 -0.969 1.181"}}, {"species": "Ph", "name": "phenyl radical", "formula": "C6H5", "smiles": "[c]1ccccc1", "spin": "doublet", "⟨S²⟩_in_ωB97M-V": 0.759}], "run_times": ["search over shapes, conformers and spins, with the learned potential OrbMol-v2, 3 runs (3 to 14 atoms): 9 to 87 s each on 4 vCPUs (AMD EPYC).", "PBE0-D3(BJ) relaxations and vibrations, in the DFT code (14 atoms): 129 s on 8 vCPUs (AMD EPYC).", "single points in four functionals, with PBE0's charges and bond orders, in the DFT code (14 atoms): 118 s on 8 vCPUs (AMD EPYC).", "PBE0-D3(BJ) relaxations and vibrations, in the DFT code, 2 runs (3 to 11 atoms): 28 to 54 s each on 4 vCPUs (AMD EPYC).", "single points in four functionals, with PBE0's charges and bond orders, in the DFT code, 2 runs (3 to 11 atoms): 19 to 41 s each on 4 vCPUs (AMD EPYC).", "PBE0 single points without and with spin–orbit coupling, in the DFT code, 3 runs (3 to 14 atoms): 9 to 17 s each on 4 vCPUs (AMD EPYC).", "CCSD(T) in a triple-zeta basis, and MP2 in a quadruple-zeta one, in the DFT code, 2 runs (11 to 14 atoms): 76 to 117 s each on 16 vCPUs (AMD EPYC).", "CCSD(T) in a triple-zeta basis, and MP2 in a quadruple-zeta one, in the DFT code (3 atoms): 17 s on 4 vCPUs (AMD EPYC).", "PBE0-D3(BJ) single points of the two unrelaxed fragments, in the DFT code (3 atoms): 10 s on 4 vCPUs (AMD EPYC)."]}